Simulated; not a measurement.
{"formula": "Ni2CuZn9", "space_group": "P-1", "property": "orbital make-up of the electronic states", "method": {"name": "r²SCAN, with Löwdin's projections of the states", "program": "our DFT code", "known_error": "In our tests on 61 crystals, our DFT code and VASP agreed within 0.05 eV on a centre and 1 point on a share nine times in ten, but another choice of orbitals often changes a share by 10 to 60% of itself, and typically moves a centre by 0.1 eV, or by 0.3 for an early metal's d and 0.7 for a metal's p."}, "notes": ["Our DFT code projects the states on free atoms' orbitals, made orthogonal by Löwdin's method, and our own script averages over energy, so counts and shares are approximate.", "A shell's centre is the mean energy of the middle 80% of its filled states, over all its element's atoms, and its marks are the means around their 10% and 90% points. Its count includes its share of the bonds, so a formally empty shell has one too.", "In our tests against measurement (in arXiv:1505.05245 and arXiv:2007.11150), r²SCAN put the d states of Zn and Cd 1.6 to 3.2 eV too high.", "Energies are from the Fermi level, and states are counted down to −12 eV, or −17 for Zn 3d. A shell may have gaps between its marks, so its centre is a mean and needn't be a level. Weight in a distant band can pull a mark far out, and the centre too.", "Densities of states are of both spins, and are converged to about 5%, except beside narrow peaks and in dips. Those at the Fermi level are averaged over about 0.1 eV, so beside a steep edge they take in its tail."], "caution": "Some of these results are doubtful; see the notes after them.", "structure": {"cell": {"a": 4.914, "b": 4.889, "c": 6.591, "alpha": 82.21, "beta": 82.48, "gamma": 94.72}, "sites": [["Ni", "2i", 0.2568, 0.8989, 0.5792], ["Cu", "1a", 0, 0, 0], ["Zn", "1h", 0.5, 0.5, 0.5], ["Zn", "2i", -0.0064, 0.6866, 0.3363], ["Zn", "2i", 0.2244, 0.2365, 0.2654], ["Zn", "2i", 0.2598, 0.5948, 0.9157], ["Zn", "2i", 0.487, 0.1507, 0.8215]], "relaxed_in": "r²SCAN", "starting_structure": "a calculated one from the Alexandria database"}, "values": {"filled_shells": {"Ni 3d": {"electrons_per_atom": 9.1, "centre_eV": -1.76, "lower_mark_eV": -3.1, "upper_mark_eV": -0.8}, "Cu 3d": {"electrons_per_atom": 9.8, "centre_eV": -3.61, "lower_mark_eV": -4.6, "upper_mark_eV": -2.7}, "Zn 3d": {"electrons_per_atom": 10.0, "centre_eV": -7.92, "lower_mark_eV": -8.6, "upper_mark_eV": -7.3}}, "states_at_the_fermi_level_per_eV_per_atom": 0.24, "mean_states_per_eV_per_atom_in_ranges_from_the_fermi_level": {"−1.5 to 0 eV": 0.56, "−0.3 to 0 eV": 0.26, "0 to 0.3 eV": 0.23, "0 to 1.5 eV": 0.21}, "shares_at_the_fermi_level_percent": {"Ni 3d": 29, "Cu 3d": 2, "Zn 3d": 2, "the rest": 68}, "states_at_the_fermi_level_per_eV_per_atom_of_its_element": {"Ni 3d": 0.42, "Cu 3d": 0.05, "Zn 3d": 0.006}}, "ground_state": {"method": "r²SCAN", "program": "our DFT code", "energy_above_hull_meV_per_atom": 76, "magnetic_order": "none"}, "notes_on_the_results": {"notes": ["Within 1.5 eV of the Fermi level the density of states, per eV and atom and averaged over about 0.1 eV, is highest (0.91) at the lower end of that range. Within 1.5 eV of the Fermi level it is lowest (0.17) at +1.15 eV.", "The rest of the states lies in shells that aren't named, such as most elements' outer s, or in no orbital, as between the atoms. At the Fermi level it is so large that the named shells are a poor description. Most metals' empty p shells aren't projected on, so their neighbours' counts and shares take in part of that weight.", "The remaining notes are on the crystal's structure and ground state.", "The crystal's relaxation moved far from the starting structure."]}, "run_times": {"this_property": ["Our DFT code, r²SCAN single point with density of states (12 atoms, 384 k-points, 1,960-point k-mesh for the density of states): 1.9 min on 16 vCPUs (AMD EPYC)."]}}